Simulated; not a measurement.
{"formula": "NiC4O4·4H2O", "space_group": "C2/c", "property": "electric field gradients and quadrupole couplings", "method": {"name": "r²SCAN+U+rVV10 (U = 2.4 eV on Ni)", "program": "our DFT code", "known_error": "In our tests on 74 crystals, none a known magnet or with a U, 83 quadrupole couplings lay typically 10% from the measured ones, but small ones can be far off, and in four salts with nearly degenerate d orbitals Fe's Mössbauer splittings were mostly 1.6 to 3 times too large."}, "notes": ["The gradients are for atoms at rest. Vzz is the tensor's principal value of largest size. A coupling is the size of eQVzz/h, for the isotope's tabulated quadrupole moment Q (Stone, IAEA, INDC(NDS)-0833, 2021). A site's number counts its element's sites in the structure's order.", "The gradient at Ni is less sure than the known error says. In our repeats of gradients over 0.3 × 10²¹ V/m² that passed our other checks, our DFT code's and VASP's sizes differed by over a quarter at 17 of 48 sites of Ni and 12 of 44 of Ir, against 4% of all others.", "The gradients are those of the magnetic state, whose order, uneven filling of the orbitals or slight distortion can give a site a gradient or an asymmetry that the structure's symmetry forbids. Where it makes a site's atoms differ, the largest is given. An NQR line leaves out the hyperfine field of that order, which would split it.", "Our tests had no ²H. Where water or a CH₃, NH₃ or NH₄ group turns, a measured coupling is an average, and can be far smaller.", "The remaining notes are on the crystal's structure and ground state.", "In our tests on oxides of divalent Mn or Ni, the gap in r²SCAN with a U was mostly too narrow, by up to 1.8 eV.", "r²SCAN+U+rVV10 can choose the wrong magnetic order, or give one to a crystal that really has none."], "caution": "Some of these results are doubtful; see the notes after them.", "values": {"sites": {"Ni": {"Vzz_1e21_V_per_m2": 0.62, "asymmetry": 0.78, "isotope": "61Ni", "quadrupole_coupling_size_MHz": 2.42, "highest_NQR_line_MHz": 1.33}, "H1": {"Vzz_1e21_V_per_m2": 3.46, "asymmetry": 0.14, "isotope": "2H", "quadrupole_coupling_size_MHz": 0.239, "highest_NQR_line_MHz": 0.188}, "H2": {"Vzz_1e21_V_per_m2": 3.97, "asymmetry": 0.09, "isotope": "2H", "quadrupole_coupling_size_MHz": 0.274, "highest_NQR_line_MHz": 0.212}, "H3": {"Vzz_1e21_V_per_m2": 3.08, "asymmetry": 0.12, "isotope": "2H", "quadrupole_coupling_size_MHz": 0.213, "highest_NQR_line_MHz": 0.166}, "H4": {"Vzz_1e21_V_per_m2": 3.51, "asymmetry": 0.15, "isotope": "2H", "quadrupole_coupling_size_MHz": 0.243, "highest_NQR_line_MHz": 0.191}, "C1": {"Vzz_1e21_V_per_m2": 3.31, "asymmetry": 0.59}, "C2": {"Vzz_1e21_V_per_m2": 3.38, "asymmetry": 0.47}, "O1": {"Vzz_1e21_V_per_m2": -11.0, "asymmetry": 0.9, "Vzz_axis": "at 87° to its shortest bond (to C)", "isotope": "17O", "quadrupole_coupling_size_MHz": 6.79, "highest_NQR_line_MHz": 1.83}, "O2": {"Vzz_1e21_V_per_m2": -12.7, "asymmetry": 0.81, "Vzz_axis": "at 83° to the line to its nearest atom, an H", "isotope": "17O", "quadrupole_coupling_size_MHz": 7.84, "highest_NQR_line_MHz": 2.14}, "O3": {"Vzz_1e21_V_per_m2": -14.9, "asymmetry": 0.59, "Vzz_axis": "at 86° to the line to its nearest atom, an H", "isotope": "17O", "quadrupole_coupling_size_MHz": 9.24, "highest_NQR_line_MHz": 2.62}, "O4": {"Vzz_1e21_V_per_m2": -11.9, "asymmetry": 0.66, "Vzz_axis": "at 90° to its shortest bond (to C)", "isotope": "17O", "quadrupole_coupling_size_MHz": 7.39, "highest_NQR_line_MHz": 2.07}}}, "structure": {"cell": {"a": 8.693, "b": 13.301, "c": 6.556, "beta": 98.76}, "sites": [["Ni", "4c", 0.25, 0.25, 0], ["H", "8f", 0.0992, 0.2491, 0.616], ["H", "8f", 0.138, 0.1273, 0.2426], ["H", "8f", 0.1477, 0.0664, 0.0445], ["H", "8f", 0.2054, 0.1525, 0.6265], ["C", "8f", 0.0259, 0.4242, 0.9954], ["C", "8f", 0.1169, 0.4824, 0.5043], ["O", "8f", 0.0513, 0.3318, 0.9892], ["O", "8f", 0.1182, 0.133, 0.0932], ["O", "8f", 0.1888, 0.2156, 0.6962], ["O", "8f", 0.2572, 0.4598, 0.508]], "relaxed_in": "r²SCAN+U+rVV10 (U = 2.4 eV on Ni)", "starting_structure": "a measured one from the Crystallography Open Database"}, "ground_state": {"method": "r²SCAN+U+rVV10", "program": "our DFT code", "energy_above_hull_meV_per_atom": 147, "magnetic_order": "antiferromagnetic", "kind_of_order_is_decided_in_this_method": false}, "notes_on_the_results": {"notes": ["By Löwdin's projections, O2's p orbital along the axis of Vzz holds 1.92 electrons, and the two across it 1.58 each on average; O3's p orbital along the axis of Vzz holds 1.96 electrons, and the two across it 1.58 each on average; O4's p orbital along the axis of Vzz holds 1.79 electrons, and the two across it 1.51 each on average. These counts move charge from anions to cations, so they compare only between sites with like neighbours, and to about 0.03 electron. In our tests such counts followed large changes of a gradient, but not always those of about 10%.", "Where the asymmetry is near 1, Vzz's sign and axis say little.", "The remaining notes are on the crystal's structure and ground state.", "The magnetic order is undecided, since the lowest states are too close to rank with confidence."]}, "run_times": {"this_property": ["Our DFT code, r²SCAN+U+rVV10 single point with electric field gradients (42 atoms, 120 k-points, spin-polarised): 92 s on 16 vCPUs (AMD EPYC).", "Our DFT code, r²SCAN+U+rVV10 single point (42 atoms, 120 k-points, spin-polarised): 85 s on 16 vCPUs (AMD EPYC).", "Together these used 47 vCPU-minutes."]}}